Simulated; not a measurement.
{"material": "amorphous Ta₆₂Hf₂₀Ba₁₈ oxide", "family": "amorphous high-κ oxides", "design": {"base": "Ta", "second": "Ba", "second_percent": 18, "third": "Hf", "third_percent": 20, "fourth": null, "fourth_percent": 0, "nitrogen": 0}, "nominal_atomic_percent": {"Ba": 5.75, "Hf": 6.39, "O": 68.05, "Ta": 19.81}, "method": "One cell of this glass, which learned potentials quenched from the melt and DFT then relaxed. One cell's values scatter about the glass's. Springs kept the hot anions from pairing. So fast a quench leaves more disorder than a real glass has, and the composition may really crystallise or unmix. VASP then calculated the cells in r²SCAN+rVV10 at one k-point, without spin. A cell counts as relaxed if no force is over 0.15 eV/Å. A learned potential proposes how the ions follow a strain or a field, and directions in which it slides are pinned. That can leave one cell's modulus a fifth too high. The moduli are Voigt's averages, an upper bound. Neighbours are counted within 1.32 times the cation's usual distance to its three nearest anions, and their means are over the cations. The mean bond length averages each kind of bond's median. The formation energy is from the elements' crystals and molecules, whose runs had their own cutoff and k-meshes, with no correction. The electrons' responses are plain r²SCAN's. The spectrum is of independent electrons on a finer mesh, with the empty bands raised by HSE06's shift. Tauc's line is fitted where α is 30,000 to 200,000 per cm, and no gap is given where it ends well below the cells' lowest transitions. The index is at 633 nm, from ε∞ in a finite field, with that spectrum's dispersion.", "check_against_measurements": {"summary": "Against measurements on dense films and bulk glasses of oxides and oxynitrides, this method's mean error, and its root-mean-square error in a change, were: density 1% low and 5% (45 cases); Young's modulus 18% low and 21% (29 cases); index 1% high and 3% (34 cases); dielectric constant κ 3% low and 37% (76 cases); Tauc gap 13% low and 23% (31 cases, and 1 with no value). Over amorphous materials of all sorts, they were 1% high and 2% for 50 bond lengths, and 1% high and 13% for 53 coordination numbers. No formation energy or thermal conductivity was compared.", "properties": {"density": {"bar": "met", "least_change_taken_as_resolved": "12%"}, "Young's modulus": {"bar": "missed, with an error in a change of 21% (23% among films), against a bar of 11% and 64% for predicting no change", "least_change_taken_as_resolved": "26%"}, "refractive index": {"bar": "missed, with an error in a change of 4.1% among films, against a bar of 3.5% and 19% for predicting no change", "least_change_taken_as_resolved": "7%"}, "dielectric constant κ": {"bar": "missed, with an error in a change of 37% (45% among films), against a bar of 15% and 90% for predicting no change", "least_change_taken_as_resolved": "57%"}, "Tauc gap": {"bar": "missed, with an error in a change of 23%, against a bar of 9% and 39% for predicting no change", "least_change_taken_as_resolved": "26%"}, "mean bond length": {"bar": "missed, with an error in a change of 2.7% among films, against a bar of 2% and 22% for predicting no change", "least_change_taken_as_resolved": "4%"}, "mean coordination number": {"bar": "missed, with an error in a change of 13% (15% among films), against a bar of 10% and 69% for predicting no change", "least_change_taken_as_resolved": "17%"}}}, "atoms_in_the_cell": {"Ba": 6, "Hf": 7, "O": 70, "Ta": 20}, "density_g_per_cm3": 7.315, "youngs_modulus_gpa": 82.528, "mean_coordination": 6.152, "mean_bond_length_angstrom": 2.205, "formation_energy_ev_per_atom": -3.239, "bulk_modulus_gpa": 78.826, "shear_modulus_gpa": 31.131, "failures": [], "structure_from_the_learned_potential": {"cubic_cell_side_angstrom": 11.576, "positions_angstrom": {"Ba": [[6.732, 7.776, 9.842], [1.0, 5.139, 7.904], [1.362, 5.645, 0.92], [9.34, 2.808, 0.929], [1.878, 8.194, 4.949], [8.85, 7.234, 6.448]], "Hf": [[8.038, 0.012, 7.148], [8.256, 6.759, 2.161], [11.031, 9.03, 2.273], [5.719, 5.09, 0.889], [7.69, 4.392, 4.376], [10.087, 11.544, 9.776], [4.697, 4.568, 5.924]], "O": [[1.39, 10.103, 2.879], [4.222, 8.115, 3.066], [5.676, 5.005, 7.693], [4.043, 1.24, 0.508], [6.237, 7.286, 0.961], [3.143, 3.466, 4.873], [11.371, 1.351, 9.168], [4.911, 8.951, 8.596], [8.202, 4.192, 6.347], [8.87, 0.673, 11.183], [5.592, 5.379, 10.479], [2.087, 1.428, 3.068], [0.333, 2.38, 5.32], [6.236, 10.826, 7.425], [11.181, 8.633, 6.743], [8.717, 9.894, 6.24], [5.131, 1.556, 3.221], [2.873, 9.046, 7.233], [8.133, 10.909, 9.19], [9.761, 0.983, 5.764], [8.28, 2.441, 3.481], [8.06, 1.914, 8.09], [7.307, 9.592, 11.487], [3.902, 7.818, 10.868], [6.901, 5.147, 2.595], [3.318, 4.013, 7.537], [1.662, 2.087, 7.537], [4.095, 9.898, 0.832], [3.451, 6.44, 8.584], [5.951, 3.378, 4.821], [1.383, 2.916, 0.611], [9.991, 5.459, 2.006], [4.461, 11.333, 5.362], [0.305, 8.114, 0.495], [4.58, 2.884, 9.484], [8.154, 5.845, 0.12], [6.732, 3.256, 0.829], [9.289, 8.362, 1.79], [2.685, 4.421, 10.292], [6.386, 5.866, 5.232], [9.513, 7.631, 9.831], [4.806, 2.146, 6.735], [6.966, 7.801, 3.499], [0.225, 7.235, 3.115], [11.102, 9.929, 10.132], [3.897, 6.233, 5.121], [1.184, 7.693, 9.182], [3.955, 6.144, 1.349], [7.126, 0.806, 5.461], [6.642, 0.56, 1.003], [5.304, 11.326, 10.319], [11.228, 5.868, 10.458], [10.566, 3.213, 7.448], [10.704, 9.712, 4.201], [0.573, 11.401, 6.289], [9.351, 3.747, 10.001], [1.857, 11.559, 0.494], [11.033, 1.539, 2.852], [3.659, 0.084, 7.86], [10.925, 10.885, 1.442], [11.428, 6.034, 5.582], [5.278, 8.728, 5.761], [4.254, 3.589, 0.988], [8.967, 6.23, 4.13], [2.603, 9.949, 9.937], [9.968, 3.954, 4.452], [0.827, 4.422, 3.263], [10.135, 11.384, 7.742], [2.701, 1.328, 9.966], [8.563, 5.585, 8.543]], "Ta": [[4.51, 7.96, 1.131], [5.452, 1.363, 5.117], [9.363, 5.641, 10.295], [0.939, 0.096, 2.076], [8.828, 3.583, 7.988], [3.148, 8.299, 9.024], [4.436, 4.82, 9.066], [11.327, 8.106, 10.308], [2.907, 2.795, 11.262], [3.449, 1.925, 8.158], [5.426, 7.425, 4.466], [4.571, 10.172, 6.984], [1.621, 2.908, 4.075], [10.621, 10.168, 6.015], [5.522, 1.947, 1.461], [10.889, 5.688, 3.816], [9.952, 2.096, 4.261], [11.491, 1.361, 7.244], [3.516, 11.092, 11.08], [7.154, 11.238, 10.893]]}}, "structure_relaxed_by_dft": {"cubic_cell_side_angstrom": 11.564, "positions_angstrom": {"Ba": [[6.754, 7.825, 9.832], [0.977, 5.129, 7.91], [1.383, 5.65, 0.936], [9.334, 2.814, 0.941], [1.879, 8.155, 4.948], [8.73, 7.235, 6.414]], "Hf": [[8.027, 0.009, 7.156], [8.244, 6.765, 2.159], [11.036, 9.006, 2.277], [5.763, 5.115, 0.859], [7.691, 4.382, 4.365], [10.085, 11.52, 9.791], [4.699, 4.533, 5.908]], "O": [[1.407, 10.046, 2.848], [4.222, 8.122, 3.054], [5.689, 4.966, 7.671], [4.051, 1.264, 0.489], [6.247, 7.308, 0.96], [3.129, 3.443, 4.858], [11.346, 1.36, 9.181], [4.904, 8.932, 8.575], [8.189, 4.178, 6.337], [8.87, 0.693, 11.178], [5.586, 5.429, 10.441], [2.092, 1.383, 3.071], [0.309, 2.367, 5.318], [6.262, 10.76, 7.41], [11.152, 8.577, 6.801], [8.72, 9.885, 6.242], [5.123, 1.54, 3.21], [2.866, 9.057, 7.214], [8.14, 10.876, 9.205], [9.744, 0.999, 5.801], [8.262, 2.439, 3.478], [8.035, 1.901, 8.115], [7.247, 9.608, 11.522], [3.885, 7.812, 10.834], [6.888, 5.159, 2.605], [3.3, 4.015, 7.527], [1.654, 2.074, 7.511], [4.071, 9.89, 0.794], [3.442, 6.436, 8.517], [5.958, 3.373, 4.794], [1.393, 2.926, 0.629], [9.967, 5.443, 1.978], [4.47, 11.313, 5.351], [0.35, 8.124, 0.519], [4.587, 2.9, 9.468], [8.071, 5.814, 0.14], [6.744, 3.285, 0.801], [9.294, 8.349, 1.763], [2.684, 4.44, 10.266], [6.382, 5.849, 5.237], [9.483, 7.627, 9.89], [4.777, 2.191, 6.685], [6.973, 7.782, 3.513], [0.248, 7.203, 3.089], [11.105, 9.905, 10.138], [3.89, 6.195, 5.074], [1.192, 7.667, 9.191], [3.967, 6.148, 1.324], [7.131, 0.808, 5.47], [6.649, 0.602, 1.002], [5.302, 11.35, 10.292], [11.201, 5.869, 10.494], [10.53, 3.207, 7.451], [10.738, 9.639, 4.23], [0.573, 11.373, 6.302], [9.326, 3.751, 9.998], [1.852, 11.553, 0.476], [11.032, 1.525, 2.861], [3.706, 0.105, 7.851], [10.9, 10.867, 1.455], [11.447, 6.02, 5.559], [5.267, 8.695, 5.757], [4.273, 3.614, 0.97], [8.967, 6.222, 4.118], [2.606, 9.963, 9.892], [9.946, 3.948, 4.444], [0.805, 4.393, 3.244], [10.132, 11.354, 7.757], [2.695, 1.347, 9.946], [8.57, 5.593, 8.541]], "Ta": [[4.508, 7.968, 1.127], [5.455, 1.361, 5.094], [9.331, 5.645, 10.319], [0.949, 0.074, 2.073], [8.791, 3.584, 7.998], [3.139, 8.292, 9.018], [4.432, 4.845, 9.045], [11.325, 8.081, 10.327], [2.918, 2.815, 11.245], [3.446, 1.944, 8.14], [5.411, 7.397, 4.455], [4.562, 10.157, 6.966], [1.605, 2.878, 4.061], [10.631, 10.119, 6.048], [5.516, 1.983, 1.456], [10.88, 5.668, 3.807], [9.936, 2.08, 4.268], [11.456, 1.355, 7.25], [3.504, 11.112, 11.045], [7.141, 11.252, 10.892]]}}, "run_times": ["melt and quench on the learned potential PET-MAD-S 1.6 (with VASP's single points, to correct its pressure), 6 runs (100 to 103 atoms): 8,567 to 13,854 s each on 4 vCPUs (AMD EPYC).", "r²SCAN+rVV10 relaxation in VASP, 6 runs (100 to 103 atoms): 1,043 to 2,296 s each on 16 vCPUs (AMD EPYC, Intel Xeon).", "r²SCAN response to a field in VASP, 4 runs (100 to 103 atoms): 2,799 to 5,391 s each on 16 vCPUs (AMD EPYC).", "r²SCAN+rVV10 force constants in VASP, 4 runs (100 to 103 atoms): 835 to 1,564 s each on 16 vCPUs (AMD EPYC).", "r²SCAN+rVV10 elastic constants in VASP, 4 runs (100 to 103 atoms): 1,218 to 2,255 s each on 16 vCPUs (AMD EPYC).", "HSE06 levels in VASP, 4 runs (100 to 103 atoms): 410 to 593 s each on 16 vCPUs (AMD EPYC, Intel Xeon).", "r²SCAN optical spectrum in VASP, 4 runs (100 to 103 atoms): 755 to 1,106 s each on 16 vCPUs (AMD EPYC).", "r²SCAN response to a field in VASP (again, by damped steps, as the Born charges had missed their sum rule) (103 atoms): 8,530 s on 16 vCPUs (AMD EPYC).", "r²SCAN+rVV10 elastic constants in VASP, with no result, 2 runs: 1,332 to 1,913 s each on 16 vCPUs (AMD EPYC, Intel Xeon)."]}